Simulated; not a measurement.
{"formula": "Mg2Pt3Ge2", "space_group": "R3m", "property": "optical response and colour of a metal", "method": {"name": "r²SCAN", "program": "dft", "known_error": "In our tests on 21 metals, its reflectance near 633 nm missed the measured one by 4 percentage points in the median, but by 19 to 28 in copper, TiN and AuAl₂, and in an earlier test by 38 in VN."}, "notes": ["The spectrum is that of independent particles, without local fields or spin–orbit coupling. The free electrons' damping isn't calculated, but taken as 0.1 eV. The transitions between bands are smeared by 0.1 eV, and their lifetimes, which would smooth peaks and dips, are left out.", "A reflectance is a flat surface's at normal incidence, and the colour is that of its mirror reflection in daylight. They and ε are means over polarisations. The film is free-standing and has that mean ε, and the sunlight is AM1.5G. The sphere is far smaller than the wavelength, and a value for a range is a mean over photon energy. The dip is the lowest clear local minimum from 390 to 750 nm, and its place is only rough.", "The lowest plasmon is taken as the first energy at which ε₁ rises through zero with an ε₂ under 2, or under 5 if that zero is sharp. The strongest peak of energy loss can lie far higher. Over 8 eV ε₁ often grazes zero, so the plasmon can be many eV wide, and another zero could have counted. Its energy hasn't been tested against measurement."], "values": {"unscreened_plasma_energy_of_free_electrons_eV": 4.21, "least_unscreened_plasma_energy_over_polarisations_eV": 3.87, "polarisation_of_plasmon_and_onset": "across c", "lowest_plasmon_eV": 17.0, "interband_onset_eV": null, "reflectance_percent": {"450 nm": 43, "550 nm": 55, "633 nm": 61, "650 nm": 62}, "permittivity_at_633_nm": {"ε1": -7.5, "ε2": 16}, "dip_in_reflectance": {"wavelength_nm": 420, "reflectance_percent": 39}, "interband_ε2": {"0.5 eV": 75, "0.75 eV": 44, "1 eV": 38, "1.25 eV": 31, "1.5 eV": 30, "2 eV": 15, "3 eV": 11, "5 eV": 7.8}, "plasmonic_quality_−ε1/ε2_at_633_nm": 0.46, "colour_CIELAB": {"L*": 78, "a*": 2, "b*": 12, "C*": 12}, "sunlight_absorbed_by_an_opaque_piece_percent": 40, "daylight_through_a_10_nm_film_percent": 32, "width_of_hyperbolic_range_eV": 0.0, "absorption_of_a_small_sphere_in_water_um2_per_um3": {"400 to 700 nm": 20, "700 to 1350 nm": 4.7}, "mean_interband_ε2_from_800_to_2500_nm": 40}, "structure": {"cell": {"a": 4.376, "c": 21.038}, "sites": [["Mg", "3a", 0, 0, 0], ["Mg", "3a", 0, 0, 0.4846], ["Pt", "3a", 0, 0, 0.1229], ["Pt", "3a", 0, 0, 0.6171], ["Pt", "3a", 0, 0, 0.8701], ["Ge", "3a", 0, 0, 0.2486], ["Ge", "3a", 0, 0, 0.7414]], "relaxed_in": "r²SCAN", "starting_structure": "a calculated one from the Open Quantum Materials Database"}, "ground_state": {"method": "r²SCAN", "program": "dft", "energy_above_hull_meV_per_atom": 118, "magnetic_order": "none"}, "notes_on_the_results": {"notes": ["The free electrons' plasma energy is 4.21 eV (4.4 across c and 3.9 along c). The plasmon is given for light polarised across c, where the crystal conducts best. That polarisation's ε₁ first rises through zero at 2.54 eV, but with an ε₂ of 10 that is too damped to count as a plasmon. The lowest zero that is sharp, or has little loss, is the plasmon at 17.00 eV.", "Up to 8 eV, the mean ε₂ of the transitions between bands has a local peak of 13 at 3.2 eV. For light polarised across c, the ε₂ of the transitions between bands is already over 1 at 0.3 eV, the lowest energy that is looked at, so no onset is given. A clear window, in which it stays under 1 just above the plasmon, is looked for only where the plasmon lies under 5 eV.", "At 633 nm, depending on the polarisation, it reflects 60% across c and 63% along c, a contrast of 3 points.", "Between 0.5 and 5 eV, a small sphere of it in water absorbs with its most prominent peak at 2.80 eV, where its cross-section for each volume is 26 μm² per μm³ and ε is −1.2 + 9.6i for the polarisation that absorbs most. By 5 eV that cross-section has risen further, to 57. The sphere's plasmon needs ε₁ near −3.5 and a small ε₂.", "From 4.15 eV to 4.64 eV, ε₁ is negative for one polarisation and positive for another, and that is the widest of several such stretches. But to count as hyperbolic it has to be larger in size than ε₂ in both, and no such range is 0.05 eV wide. Within that stretch it comes nearest at 4.56 eV, where ε is −0.74 + 7.7i across c and 0.12 + 8.2i along c."]}, "run_times": {"this_property": ["r²SCAN single point with independent-particle optics (7 atoms, 500 k-points, 103 bands, k·p interpolation between the k-points): 60 s on 4 vCPUs (AMD EPYC)."]}}